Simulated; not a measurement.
{"formula": "Ti4TaBi", "space_group": "P-1", "property": "plasma frequency and Fermi velocity", "method": {"name": "r²SCAN", "program": "The DFT code and BoltzTraP2 26.3.1", "known_error": "In our tests on 28 metals, its plasma frequencies missed the measured ones by 13% in the median and were mostly too high, most of all in the magnets Fe and FeSn, at 1.7 and 2.6 times the measured."}, "notes": ["BoltzTraP2 interpolated the bands from 3674 irreducible k-points. The sums over the Fermi surface are at 300 K, without spin–orbit coupling. The plasma frequency is Drude's, unscreened. All electrons are taken to have one mean free path λ, which isn't calculated. Correlations that make electrons heavier are left out.", "These are the figures of the magnetic order that is given, and can change much with that order.", "The remaining notes are on the crystal's structure and ground state.", "r²SCAN can give a metal moments that are too large, or that the real one lacks, and can choose the wrong order."], "caution": "The crystal's structure or ground state is in some doubt; see the notes after the results.", "structure": {"cell": {"a": 5.578, "b": 6.577, "c": 7.282, "alpha": 103.54, "beta": 108.67, "gamma": 106.39}, "sites": [["Ti", "2i", 0.2004, 0.3397, 0.2191], ["Ti", "2i", 0.2182, 0.8705, 0.2347], ["Ti", "2i", 0.2393, 0.5525, 0.9227], ["Ti", "2i", 0.2494, 0.7132, 0.5968], ["Ta", "2i", 0.2705, 0.0465, 0.9351], ["Bi", "2i", 0.306, 0.2455, 0.6065]], "relaxed_in": "r²SCAN", "starting_structure": "a calculated one from the Alexandria database"}, "values": {"plasma_frequency_eV": 2.03, "rms_fermi_velocity_1e5_m_per_s": 2.11, "resistivity_times_mean_free_path_1e-16_ohm_m2": 27.4, "lowest_plasma_frequency_eV": 1.73, "highest_plasma_frequency_eV": 2.38, "resistivity_times_mean_free_path_along_best_axis_1e-16_ohm_m2": 20.7, "resistivity_times_mean_free_path_along_worst_axis_1e-16_ohm_m2": 37.1, "spin_polarisation_of_current_percent": 28}, "ground_state": {"method": "r²SCAN", "program": "dft", "energy_above_hull_meV_per_atom": 79, "magnetic_order": "ferrimagnetic", "kind_of_order_is_decided_in_this_method": false}, "notes_on_the_results": {"notes": ["The plasma frequency is 2.38 eV at 9° from b, 1.91 at 14° from [10−1] and 1.73 at 26° from [101], with a root mean square of 2.03.", "The resistivity times λ is 20.7 × 10⁻¹⁶ Ω m² at 8° from b, 29.1 at 20° from a and 37.1 at 19° from the normal to the ab plane, with a harmonic mean of 27.4.", "The mean plasma frequency is 1.62 eV for the majority spin and 1.22 eV for the minority spin, which add in squares. In these sums the two spins have 0.35 and 0.31 states per eV and atom, with root-mean-square velocities of 2.32 and 1.85 × 10⁵ m/s. With one relaxation time, the current's spin polarisation is 28%, in favour of the majority spin.", "The remaining notes are on the crystal's structure and ground state.", "Started from a learned potential's guess instead, DFT relaxes the crystal into another form, with space group P2_1/m and 18.53 Å³ per atom, which is 59 meV per atom lower, and which the energy above the hull doesn't count.", "The magnetic order is undecided, since the lowest states are too close to rank with confidence."]}, "run_times": {"this_property": ["r²SCAN single point with band energies, 13 runs (12 atoms, 480 k-points, spin-polarised): from 62 s (bands at 664 k-points) to 3.6 min (bands at 612 k-points) on 16 vCPUs, summing to 22 min.", "BoltzTraP2, band interpolation and Boltzmann transport, 3 runs (12 atoms): from 5 s (16 bands, 182 irreducible k-points) to 16 s (18 bands, 1,327 irreducible k-points) on 4 vCPUs (AMD EPYC), summing to 27 s.", "BoltzTraP2, band interpolation and Boltzmann transport (12 atoms, 18 bands, 3,674 irreducible k-points): 30 s on 32 vCPUs (Intel Xeon).", "Together these used 6.1 vCPU-hours."]}}